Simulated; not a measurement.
{"formula": "SrHBr", "space_group": "P4/nmm", "property": "Seebeck coefficient against doping and temperature", "of": {"carriers": "holes"}, "method": {"name": "Boltzmann equation at a constant relaxation time, on r²SCAN's bands with spin–orbit coupling", "program": "The DFT code and BoltzTraP2 26.3.1", "known_error": "In our only tests with gaps over 1 eV in r²SCAN, on three oxides and TiCoSb, whose gaps reach 2.2 eV, it fell short of all 14 measured coefficients, typically by a third."}, "notes": ["BoltzTraP2 interpolated the bands from 122 k-points that symmetry leaves distinct, and misses further points near the edges by about 1 meV.", "Each mass is that of one parabolic band with as many holes and the same conductivity or Seebeck coefficient.", "The values without an axis are for grains of all orientations side by side.", "While one sign of carrier conducts, the coefficient depends on how the relaxation time changes with energy, and not on its length. The second set of values has scattering in proportion to the density of states, which in doped crystals missed measurements by more, nearly always falling short, and sometimes had the wrong sign.", "Doping only moves the Fermi level in the static crystal's bands, which is crude at 10²¹ per cm³. Phonon drag and polarons are left out, and whether the crystal can be so doped or so heated isn't calculated.", "The remaining notes are on the crystal's structure and ground state.", "The gap in r²SCAN is typically 20 to 30% too narrow, by our tests."], "values": {"net_doping_per_cm3": [1e+18, 1e+19, 1e+20, 1e+21], "seebeck_coefficient_microvolt_per_K": {"300 K": [503, 308, 136, 92], "600 K": [646, 449, 267, 149], "900 K": [746, 548, 355, 191]}, "seebeck_coefficient_with_scattering_by_density_of_states_microvolt_per_K": {"300 K": [440, 246, 77, -26], "600 K": [540, 343, 154, 12], "900 K": [618, 420, 226, 60]}, "seebeck_coefficient_by_axis_microvolt_per_K": {"a": {"300 K": [510, 315, 146, 116], "600 K": [678, 481, 300, 177], "900 K": [779, 581, 388, 216]}, "c": {"300 K": [499, 304, 131, 71], "600 K": [626, 429, 244, 122], "900 K": [717, 519, 327, 164]}}, "conductivity_over_relaxation_time_1e18_per_ohm_m_s": {"300 K": [0.03, 0.3, 2.7, 17], "600 K": [0.022, 0.22, 2.1, 15], "900 K": [0.016, 0.16, 1.5, 13]}, "conductivity_over_relaxation_time_by_axis_1e18_per_ohm_m_s": {"a": {"300 K": [0.015, 0.15, 1.4, 12], "600 K": [0.013, 0.13, 1.2, 11], "900 K": [0.011, 0.11, 1.1, 9.8]}, "c": {"300 K": [0.059, 0.59, 5.3, 28], "600 K": [0.04, 0.4, 3.7, 23], "900 K": [0.026, 0.26, 2.4, 18]}}, "fermi_level_below_the_valence_band_top_eV": {"300 K": [-0.09, -0.02, 0.06, 0.2], "600 K": [-0.25, -0.13, 0.0, 0.16], "900 K": [-0.45, -0.27, -0.09, 0.11]}, "conductivity_mass_in_electron_masses": {"300 K": [0.94, 0.95, 1.0, 1.6], "600 K": [1.3, 1.3, 1.4, 1.8], "900 K": [1.8, 1.8, 1.8, 2.2]}, "seebeck_mass_in_electron_masses": {"300 K": [1.1, 1.1, 1.1, 3.3], "600 K": [1.6, 1.6, 1.8, 3.0], "900 K": [2.3, 2.4, 2.4, 3.0]}, "highest_power_factor_over_relaxation_time_1e10_W_per_m_K2_s": {"300 K": 14, "600 K": 34, "900 K": 46}, "doping_at_that_power_factor_per_cm3": {"300 K": 1e+21, "600 K": 1e+21, "900 K": 1e+21}, "seebeck_coefficient_at_that_power_factor_microvolt_per_K": {"300 K": 92, "600 K": 149, "900 K": 191}, "with_a_coefficient_of_at_least_100_microvolt_per_K": {"highest_power_factor_over_relaxation_time_1e10_W_per_m_K2_s": {"300 K": 5.2}, "doping_at_that_power_factor_per_cm3": {"300 K": 2e+20}, "seebeck_coefficient_at_that_power_factor_microvolt_per_K": {"300 K": 100}}, "gap_of_these_bands_eV": 4.24}, "structure": {"origin_choice": 2, "cell": {"a": 4.225, "c": 7.329}, "sites": [["Sr", "2c", 0.25, 0.25, 0.1866], ["H", "2a", 0.75, 0.25, 0], ["Br", "2c", 0.25, 0.25, 0.6531]], "relaxed_in": "r²SCAN", "starting_structure": "a calculated one from the Materials Project"}, "ground_state": {"method": "r²SCAN", "program": "dft", "energy_above_hull_meV_per_atom": 0, "magnetic_order": "none"}, "notes_on_the_results": {"notes": ["The bands have a gap of 4.24 eV, against a gap of 4.27 eV without spin–orbit coupling.", "Within 0.3 eV of their top, the valence bands have maxima at Z (one valley) and at X (2 valleys, 0.25 eV lower). Valleys with a barrier of under 15 meV between them count as one.", "The highest power factor is sought among the dopings of 10¹⁷ to 10²¹ per cm³ that give the coefficient the carriers' own sign, and leave the Fermi level within 0.5 eV of the gap. At 300, 600 and 900 K it is still rising at one of those limits. At 300 K its coefficient is under 100 μV/K in size, so the carriers' own conduction of heat would leave a poor thermoelectric."]}, "run_times": {"this_property": ["r²SCAN+SOC single point with band energies, 2 runs (6 atoms, 64 k-points): 9 s (bands at 23 k-points) and 15 s (bands at 40 k-points) on 4 vCPUs (AMD EPYC).", "r²SCAN+SOC single point with band energies (6 atoms, 64 k-points, bands at 87 k-points): 8 s on 16 vCPUs (AMD EPYC).", "BoltzTraP2, band interpolation and Boltzmann transport (6 atoms, 6 bands, 122 irreducible k-points): 5 s on 4 vCPUs (AMD EPYC).", "BoltzTraP2, band interpolation and search for valleys (6 atoms, 6 bands, 122 irreducible k-points): 3 s on 4 vCPUs (AMD EPYC).", "Together these used 4.3 vCPU-minutes."]}}